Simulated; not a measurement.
{"formula": "BaZn2Al2", "space_group": "I4/mmm", "property": "optical response and colour of a metal", "method": {"name": "r²SCAN", "program": "dft", "known_error": "In our tests on 21 metals, its reflectance near 633 nm missed the measured one by 4 percentage points in the median, but by 19 to 28 in copper, TiN and AuAl₂, and in an earlier test by 38 in VN."}, "notes": ["The spectrum is that of independent particles, without local fields or spin–orbit coupling. The free electrons' damping isn't calculated, but taken as 0.1 eV. The transitions between bands are smeared by 0.1 eV, and their lifetimes, which would smooth peaks and dips, are left out.", "A reflectance is a flat surface's at normal incidence, and the colour is that of its mirror reflection in daylight. They and ε are means over polarisations. The film is free-standing and has that mean ε, and the sunlight is AM1.5G. The sphere is far smaller than the wavelength, and a value for a range is a mean over photon energy. The dip is the lowest clear local minimum from 390 to 750 nm, and its place is only rough.", "The lowest plasmon is taken as the first energy at which ε₁ rises through zero with an ε₂ under 2, or under 5 if that zero is sharp. The strongest peak of energy loss can lie far higher. Over 8 eV ε₁ often grazes zero, so the plasmon can be many eV wide, and another zero could have counted. Its energy hasn't been tested against measurement."], "values": {"unscreened_plasma_energy_of_free_electrons_eV": 5.37, "least_unscreened_plasma_energy_over_polarisations_eV": 4.47, "polarisation_of_plasmon_and_onset": "across c", "lowest_plasmon_eV": 11.24, "interband_onset_eV": null, "reflectance_percent": {"450 nm": 53, "550 nm": 57, "633 nm": 55, "650 nm": 56}, "permittivity_at_633_nm": {"ε1": -1.0, "ε2": 21}, "dip_in_reflectance": {"wavelength_nm": 430, "reflectance_percent": 52}, "interband_ε2": {"0.5 eV": 21, "0.75 eV": 17, "1 eV": 16, "1.25 eV": 22, "1.5 eV": 24, "2 eV": 21, "3 eV": 14, "5 eV": 5.5}, "plasmonic_quality_−ε1/ε2_at_633_nm": 0.05, "colour_CIELAB": {"L*": 80, "a*": -3, "b*": 3, "C*": 4}, "sunlight_absorbed_by_an_opaque_piece_percent": 40, "daylight_through_a_10_nm_film_percent": 21, "width_of_hyperbolic_range_eV": 0.0, "absorption_of_a_small_sphere_in_water_um2_per_um3": {"400 to 700 nm": 15, "700 to 1350 nm": 6.1}, "mean_interband_ε2_from_800_to_2500_nm": 20}, "structure": {"cell": {"a": 4.362, "c": 11.664}, "sites": [["Ba", "2a", 0, 0, 0], ["Zn", "4e", 0, 0, 0.3798], ["Al", "4d", 0, 0.5, 0.25]], "relaxed_in": "r²SCAN", "starting_structure": "a calculated one from the Open Quantum Materials Database"}, "ground_state": {"method": "r²SCAN", "program": "dft", "energy_above_hull_meV_per_atom": 3, "magnetic_order": "none"}, "notes_on_the_results": {"notes": ["The free electrons' plasma energy is 5.37 eV (5.8 across c and 4.5 along c). The plasmon is given for light polarised across c, where the crystal conducts best. That polarisation's ε₁ first rises through zero at 1.18 eV, but with an ε₂ of 20 that is too damped to count as a plasmon. The lowest zero that is sharp, or has little loss, is the plasmon at 11.24 eV.", "Up to 8 eV, the mean ε₂ of the transitions between bands has a local peak of 26 at 1.4 eV. For light polarised across c, the ε₂ of the transitions between bands is already over 1 at 0.3 eV, the lowest energy that is looked at, so no onset is given. A clear window, in which it stays under 1 just above the plasmon, is looked for only where the plasmon lies under 5 eV.", "At 633 nm, by axis, ε is −2.2 + 23i across c and 1.4 + 19i along c. Depending on the polarisation, it reflects 58% across c and 51% along c, a contrast of 6 points by the unrounded values.", "The absorption of a small sphere of it in water has no strong, clear peak between 0.5 and 5 eV, but rises to 105 μm² per μm³ by 5 eV. The sphere's plasmon needs ε₁ near −3.5 and a small ε₂.", "From 1.61 eV to 2.34 eV, ε₁ is negative for one polarisation and positive for another, and that is the widest of several such stretches. But to count as hyperbolic it has to be larger in size than ε₂ in both, and no such range is 0.05 eV wide. Within that stretch it comes nearest at 1.77 eV, where ε is −3.1 + 24i across c and 2.5 + 19i along c."]}, "run_times": {"this_property": ["r²SCAN single point with independent-particle optics (5 atoms, 576 k-points, 37 empty bands, k·p interpolation between the k-points): 5.5 min on 4 vCPUs (AMD EPYC)."]}}